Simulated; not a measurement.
{"formula": "SrNiGe", "space_group": "Pnma", "property": "orbital make-up of the electronic states", "method": {"name": "r²SCAN, with Löwdin's projections of the states", "program": "our DFT code", "known_error": "In our tests on 61 crystals, our DFT code and VASP agreed within 0.05 eV on a centre and 1 point on a share nine times in ten, but another choice of orbitals often changes a share by 10 to 60% of itself, and typically moves a centre by 0.1 eV, or by 0.3 for an early metal's d and 0.7 for a metal's p."}, "notes": ["Our DFT code projects the states on free atoms' orbitals, made orthogonal by Löwdin's method, and our own script averages over energy, so counts and shares are approximate.", "A shell's centre is the mean energy of the middle 80% of its filled states, over all its element's atoms, and its marks are the means around their 10% and 90% points. Its count includes its share of the bonds, so a formally empty shell has one too.", "Energies are from the Fermi level, and states are counted down to −12 eV, or −17 for Ge 4s and Ge 4p. A shell may have gaps between its marks, so its centre is a mean and needn't be a level. Weight in a distant band can pull a mark far out, and the centre too.", "Densities of states are of both spins, and are converged to about 5%, except beside narrow peaks and in dips. Those at the Fermi level are averaged over about 0.1 eV, so beside a steep edge they take in its tail.", "The rest of the states lies in shells that aren't named, such as most elements' outer s, or in no orbital, as between the atoms. Most metals' empty p shells aren't projected on, so their neighbours' counts and shares take in part of that weight.", "The empty d shell of Sr is projected on for the shares, and not for the counts.", "The d shell of Sr is wide enough to take in part of the neighbours' states, so its weight at the Fermi level can be too high."], "structure": {"cell": {"a": 5.72, "b": 4.142, "c": 11.416}, "sites": [["Sr", "4c", 0.1199, 0.25, 0.1443], ["Ni", "4c", 0.0992, 0.25, 0.4563], ["Ge", "4c", 0.3656, 0.25, 0.8733]], "relaxed_in": "r²SCAN", "starting_structure": "a measured one from the Crystallography Open Database"}, "values": {"filled_shells": {"Ni 3d": {"electrons_per_atom": 9.0, "centre_eV": -1.96, "lower_mark_eV": -3.2, "upper_mark_eV": -1.0}, "Ge 4s": {"electrons_per_atom": 1.6, "centre_eV": -8.65, "lower_mark_eV": -9.7, "upper_mark_eV": -4.9}, "Ge 4p": {"electrons_per_atom": 3.6, "centre_eV": -2.51, "lower_mark_eV": -4.3, "upper_mark_eV": -0.6}}, "states_at_the_fermi_level_per_eV_per_atom": 0.54, "mean_states_per_eV_per_atom_in_ranges_from_the_fermi_level": {"−1.5 to 0 eV": 0.8, "−0.3 to 0 eV": 0.48, "0 to 0.3 eV": 0.49, "0 to 1.5 eV": 0.46}, "shares_at_the_fermi_level_percent": {"Ni 3d": 39, "Ge 4p": 33, "Sr 4d": 20, "Ge 4s": 2, "the rest": 7}, "states_at_the_fermi_level_per_eV_per_atom_of_its_element": {"Sr 4d": 0.32, "Ni 3d": 0.62, "Ge 4s": 0.027, "Ge 4p": 0.54}}, "ground_state": {"method": "r²SCAN", "program": "our DFT code", "energy_above_hull_meV_per_atom": 0, "magnetic_order": "none"}, "notes_on_the_results": {"notes": ["Within 1.5 eV of the Fermi level the density of states, per eV and atom and averaged over about 0.1 eV, is highest (2.18) at the lower end of that range. Within 1.5 eV of the Fermi level it is lowest (0.31) at +0.35 eV."]}, "run_times": {"this_property": ["Our DFT code, r²SCAN single point with density of states, 2 runs (12 atoms, 162 k-points, 1,152-point k-mesh for the density of states): 36 to 42 s each on 16 vCPUs (AMD EPYC).", "Of these, the runs added for the analysis of the shells (methods run: r²SCAN) used 11 vCPU-minutes.", "Of these, the runs added for the analysis of the Fermi level (methods run: r²SCAN) used 9.6 vCPU-minutes.", "A calculation may also rest on runs that weren't added for it."]}}